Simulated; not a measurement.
{"step": "CC(O)O* → CO2* + C*", "face": "Rh(211)", "about": "Part of a network of reactions for the thermal atomic layer deposition of Rh on itself. The slab was cut from the crystal at rev-vdW-DF2's lattice (a = 3.811 Å), and is 8.4 Å thick, with its lowest 50% of atoms held. It has (111) terraces three atoms wide, between (100) steps. In rev-vdW-DF2's tests of this slab with Cl, CO and an adatom, a finer k-mesh than the energies' moved an energy of adsorption by up to 0.02 eV (1.3%), a wider cell (where the site was the same) by 0.006 eV (0.4%), and more held layers by 0.03 eV (1.7%), where the percentages are of those energies' mean size. The clean slab has no moment in rev-vdW-DF2, but r²SCAN+rVV10 has a magnetic state that is 2 meV an atom lower, which isn't used.", "method": "Plane-wave PAW DFT in our DFT code. rev-vdW-DF2 made the structures and vibrations, from starts that learned potentials proposed, and r²SCAN+rVV10, optB88-vdW and RPBE are single points on those structures. optB88-vdW is close kin to rev-vdW-DF2, so their agreement shows little, and RPBE has no dispersion, so it binds large fragments too weakly. A star marks what is adsorbed. Each fragment is alone in its cell on a clean face, where a film that grows is crowded and rough. Energies are electronic, with no zero-point energy unless they say so. The slab is Rh72, with its lowest 36 atoms held, in a cell of 1.07 nm² by 25 Å, with a dipole correction. Its k-mesh is 2×2 shifted for structures and 3×3 for energies, which are extrapolated from a Gaussian smearing of 0.2 eV. Each energy had a search for lower electronic states. rev-vdW-DF2's also tested for a magnet, and the other methods have spin only where it found one. Wavenumbers are with the slab held still, so by the reduced mass the stretch of a bond to one of its atoms is too low, by up to about half where that atom is much the lighter. Reactants and products are each at their lowest found, and apart, from runs that aren't among those timed here. Atoms count as bonded within 1.22 times the sum of their covalent radii plus 0.1 Å, and hollows of different stacking aren't told apart.", "search": "The learned potential PET-MAD began 18 scans and 40 guesses with the bonds half made, and refined the lowest, which it also tried at 24 other places. Another learned potential climbed from 32 copies of the lowest tops. DFT tried 3 of the lowest paths, and a lower one may exist. Moves between sites and conformers are taken to be faster than the step. One calculator jumped between all these structures, which is the likely cause of any warning on its trajectory's energy.", "known_errors": ["Against 15 barriers of small molecules on Ru, Rh, Ir and NiAl, derived from measurements (three are those of functionals that match molecular beams, one of them RPBE), the mean absolute error was 0.41 eV (46% of the mean size) in rev-vdW-DF2, 0.50 (55%) in r²SCAN+rVV10, 0.35 (39%) in optB88-vdW and 0.16 (18%) in RPBE. On average rev-vdW-DF2 put the 7 from the gas 0.56 eV (77%) too low, the 5 splittings on the surface 0.29 eV (31%) too low and the 3 recombinations 0.28 eV (22%) too high. In rev-vdW-DF2, 29 differences between them of over 0.2 eV (0.87 on average) were 58% off, and 86% had the right sign. So rev-vdW-DF2 missed our pass mark (0.2 eV and 25%, with differences under 50% off and 85% right in sign). RPBE met it. Trends between faces are barely tested. No measured case had a halogen, a precursor or a large ligand, or was on Mo or a silicide.", "No measured case had B, Si, P, a bare cluster or a C–C scission, and the error in an energy of formation grows with each atom.", "A random 162 steps were searched again on PET-MAD alone, about three times as hard and from another seed. In rev-vdW-DF2 its top was over 0.1 eV lower (about 14% of a typical barrier) in 24, and that much higher in 11. Only 10 of the lower ones were converged saddles that lead to the products, and those were at most 0.5 eV lower.", "As a test of the program alone, VASP made r²SCAN+rVV10 single points on the same structures for 1099 steps of smaller fragments without spin. Its barriers differed from our DFT code's by a mean 0.004 eV (0.6% of their mean size), and by at most 0.03."], "outcome": "The top is a saddle that was converged on DFT's forces, with a negative curvature along its mode. DFT relaxations from its two sides gave the structures before and after it. Those could stop at 0.05 eV/Å, so either may be a shelf and no true minimum.", "top_above_the_reactants_eV": {"rev-vdW-DF2": 0.88, "r²SCAN+rVV10": 0.93, "optB88-vdW": 0.89, "RPBE": 0.77, "range": "0.16 eV, 18% of their mean size (0.05 eV without RPBE)"}, "reaction_energy_eV": {"rev-vdW-DF2": -0.37, "r²SCAN+rVV10": -0.57, "optB88-vdW": -0.23, "RPBE": -0.03, "range": "0.54 eV, 180% of their mean size (0.34 eV without RPBE)", "signs": "too near zero to tell"}, "rates": {"about": "By transition-state theory, at kT/h over the highest in free energy of the top and the two sides, with no tunnelling, diffusion or count of equivalent paths. Where two fragments meet, a constant is per site, and is to be multiplied by both coverages. The adsorbate's atoms vibrate harmonically on a rigid slab, with imaginary modes and those under 50 cm⁻¹ raised to that, which understates the entropy of what is loosely bound.", "°C": [200, 300, 400], "forward": {"rev-vdW-DF2_zero_point_change_to_the_top_eV": -0.07, "rev-vdW-DF2_prefactor_over_the_top_at_300_°C_per_s": "5.3e+13", "log10_rate_constant_per_s": {"rev-vdW-DF2": [5.0, 6.6, 7.7], "r²SCAN+rVV10": [4.5, 6.2, 7.4], "optB88-vdW": [4.9, 6.5, 7.7], "RPBE": [6.2, 7.6, 8.6], "range": [1.7, 1.4, 1.2], "range_without_RPBE": [0.5, 0.4, 0.3]}}, "backward": {"rev-vdW-DF2_zero_point_change_to_the_top_eV": -0.01, "rev-vdW-DF2_prefactor_over_the_top_at_300_°C_per_s": "1.1e+14", "log10_rate_constant_per_s": {"rev-vdW-DF2": [0.7, 3.1, 4.8], "r²SCAN+rVV10": [-1.9, 0.9, 2.9], "optB88-vdW": [2.1, 4.3, 5.8], "RPBE": [5.5, 7.0, 8.1], "range": [7.4, 6.1, 5.2], "range_without_RPBE": [4.0, 3.4, 2.9]}}}, "in_rev-vdW-DF2": {"apart": {"CC(O)O*": "C to 3 Rh; O to 2 Rh", "C*": "C to 5 Rh", "CO2*": "O to 1 Rh; C to 3 Rh; O to 2 Rh"}, "along_the_path": {"before": {"eV_against_the_top_on_the_structures_mesh": -0.64, "parting_C1–C2_Å": 1.51, "bonded": "C to 4 Rh; O to 1 Rh"}, "top": {"eV_against_the_top_on_the_structures_mesh": 0.0, "parting_C1–C2_Å": 2.08, "bonded": "C to 4 Rh; O to 1 Rh"}, "after": {"eV_against_the_top_on_the_structures_mesh": -0.77, "parting_C1–C2_Å": 3.47, "bonded": "C to 5 Rh"}}, "at_the_top": {"bonds_to_the_slab_Å": {"C1–Rh(s)": [2.01, 2.01, 2.05, 2.05], "O4–Rh(s)": [2.2]}, "own_bonds_Å": {"C2–O3": 1.19, "C2–O4": 1.22}, "bader_charge_e": -0.75, "bader_charges_e": {"C1": -0.51, "C2": 1.94, "O3": -1.08, "O4": -1.1}, "work_function_eV": {"clean": 5.15, "with_it": 5.48}, "d_band_centre_of_the_bonded_atoms_when_clean_eV": -1.76, "largest_move_of_a_slab_atom_Å": 0.11, "wavenumbers_cm-1": "460i 31 106 113 214 256 427 466 573 578 1170 1974", "structure_Å": "C1 0.00 0.00 0.00; C2 0.68 0.83 1.78; O3 0.21 0.24 2.69; O4 1.42 1.74 1.42; Rh(s) 1.55 -0.24 -1.33; Rh(s) -0.54 1.47 -1.33; Rh(s) -1.99 -0.27 0.06; Rh(s) 0.13 -2.00 0.06; Rh(s) 1.91 2.34 -0.64"}}, "run_times": ["a search for a fragment's poses with the learned potential PET-MAD (76 atoms): 447 s on 16 vCPUs (AMD EPYC).", "a search for a step's saddles with the learned potential PET-MAD (76 atoms): 1,155 s on 16 vCPUs (Intel Xeon).", "rev-vdW-DF2 search for a saddle and its ends in our DFT code, with the learned potential PET-MAD choosing the steps (76 atoms): 1,002 s on 16 vCPUs (Intel Xeon).", "rev-vdW-DF2 relaxation of a slab in our DFT code (72 atoms): 34 s on 16 vCPUs (AMD EPYC).", "rev-vdW-DF2 single point on a slab in our DFT code, with a search for lower electronic states, 3 runs (72 to 76 atoms): 25 to 665 s each on 16 vCPUs (AMD EPYC, Intel Xeon).", "r²SCAN+rVV10 single point on a slab in our DFT code, with a search for lower electronic states, 2 runs (72 to 76 atoms): 122 to 144 s each on 16 vCPUs (AMD EPYC).", "optB88-vdW single point on a slab in our DFT code, with a search for lower electronic states, 2 runs (72 to 76 atoms): 38 to 184 s each on 16 vCPUs (AMD EPYC, Intel Xeon).", "RPBE single point on a slab in our DFT code, with a search for lower electronic states, 2 runs (72 to 76 atoms): 29 to 57 s each on 16 vCPUs (AMD EPYC, Intel Xeon).", "searches for saddles and their ends with a learned potential, and not DFT (76 atoms): 24 s on one shared H100.", "rev-vdW-DF2 force constants of an adsorbate by finite differences in our DFT code (76 atoms): 459 s on 16 vCPUs (AMD EPYC)."]}